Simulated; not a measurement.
{"formula": "HfTiTa14", "space_group": "Cmmm", "property": "orbital make-up of the electronic states", "method": {"name": "r²SCAN, with Löwdin's projections of the states", "program": "our DFT code", "known_error": "In our tests on 61 crystals, our DFT code and VASP agreed within 0.05 eV on a centre and 1 point on a share nine times in ten, but another choice of orbitals often changes a share by 10 to 60% of itself, and typically moves a centre by 0.1 eV, or by 0.3 for an early metal's d and 0.7 for a metal's p."}, "notes": ["Our DFT code projects the states on free atoms' orbitals, made orthogonal by Löwdin's method, and our own script averages over energy, so counts and shares are approximate.", "A shell's centre is the mean energy of the middle 80% of its filled states, over all its element's atoms, and its marks are the means around their 10% and 90% points. Its count includes its share of the bonds, so a formally empty shell has one too.", "Energies are from the Fermi level, and states are counted down to −17 eV. A shell may have gaps between its marks, so its centre is a mean and needn't be a level. Weight in a distant band can pull a mark far out, and the centre too.", "Densities of states are of both spins, and are converged to about 5%, except beside narrow peaks and in dips. Those at the Fermi level are averaged over about 0.1 eV, so beside a steep edge they take in its tail.", "The rest of the states lies in shells that aren't named, such as most elements' outer s, or in no orbital, as between the atoms. Most metals' empty p shells aren't projected on, so their neighbours' counts and shares take in part of that weight.", "These states are calculated without spin–orbit coupling, which would split Hf 5d and Ta 5d."], "structure": {"cell": {"a": 6.617, "b": 9.4, "c": 9.359}, "sites": [["Hf", "2a", 0, 0, 0], ["Ti", "2b", 0.5, 0, 0], ["Ta", "2c", 0.5, 0, 0.5], ["Ta", "2d", 0, 0, 0.5], ["Ta", "4e", 0.25, 0.25, 0], ["Ta", "4f", 0.25, 0.25, 0.5], ["Ta", "8n", 0, 0.2493, 0.2483], ["Ta", "8o", 0.2552, 0, 0.2568]], "relaxed_in": "r²SCAN", "starting_structure": "a calculated one from the Alexandria database"}, "values": {"filled_shells": {"Hf 5d": {"electrons_per_atom": 3.2, "centre_eV": -1.68, "lower_mark_eV": -3.7, "upper_mark_eV": -0.3}, "Ti 3d": {"electrons_per_atom": 2.8, "centre_eV": -1.17, "lower_mark_eV": -3.2, "upper_mark_eV": -0.2}, "Ta 5d": {"electrons_per_atom": 4.0, "centre_eV": -1.67, "lower_mark_eV": -3.7, "upper_mark_eV": -0.3}}, "states_at_the_fermi_level_per_eV_per_atom": 1.36, "mean_states_per_eV_per_atom_in_ranges_from_the_fermi_level": {"−1.5 to 0 eV": 1.58, "−0.3 to 0 eV": 1.62, "0 to 0.3 eV": 1.15, "0 to 1.5 eV": 0.67}, "shares_at_the_fermi_level_percent": {"Ta 5d": 71, "Ti 3d": 7, "Hf 5d": 5, "the rest": 16}, "states_at_the_fermi_level_per_eV_per_atom_of_its_element": {"Hf 5d": 1.15, "Ti 3d": 1.61, "Ta 5d": 1.11}}, "ground_state": {"method": "r²SCAN", "program": "our DFT code", "energy_above_hull_meV_per_atom": 58, "magnetic_order": "none"}, "notes_on_the_results": {"notes": ["Within 1.5 eV of the Fermi level the density of states, per eV and atom and averaged over about 0.1 eV, is highest (1.88) at −1.40 eV. It stays above half of that from −1.63 to +0.33 eV, which reaches beyond those 1.5 eV. Within 1.5 eV of the Fermi level it is lowest (0.24) at +1.40 eV."]}, "run_times": {"this_property": ["Our DFT code, r²SCAN single point with density of states (16 atoms, 196 k-points, 1,008-point k-mesh for the density of states): 29 s on 16 vCPUs (AMD EPYC)."]}}